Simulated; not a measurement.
{"series": "Ions by the loss of X from Zn(NHMe2)X2, in the gas", "what_changes": "the ligand X", "about": "These values are gathered from the members' own records, and the series may have further members that aren't given here. A pair of members is compared in the methods that have both. The methods disagree on it if two put it in opposite orders, each by more than any stated margin, and it's otherwise too close to tell if one is within that margin. Signs are counted likewise. A percentage is null where the mean size is within the margin. Agreement between methods doesn't show that they're right.", "quantities": [{"quantity": "the threshold at 0 K of dissociative attachment, with the electron on what is lost, in eV"}, {"quantity": "the threshold at 0 K of dissociative ionisation, in eV", "methods_and_checks": ["A threshold is the least energy that an electron has to bring for the parts at rest, with no barrier or resonance calculated, and a negative one means that the step gives out energy. Single points in PySCF, in a triple-zeta basis with diffuse functions (quadruple zeta for CCSD(T)), on ωB97X-D3(BJ) structures, with a shared spin–orbit shift and, unless the value is vertical, zero-point energy. A member may never have been made. Each ion has the lowest form that any start reached. Other isomers weren't searched for, and may lie lower. The check that follows covers only the members that are marked as within it. On 16 measured thresholds of dissociative ionisation (of halomethanes, three hydrides and three carbonyls), ωB97M-V is off by a mean of 0.25 eV (2.1%), which passes the limit of 3% that was set beforehand, as do its trends."], "members": [{"member": "e⁻ + ZnMe2(NHMe2) → ZnMe(NHMe2)⁺ + CH3 + 2 e⁻ (X = Me)", "ωB97M-V": 7.94, "PBE0-D3(BJ)": 7.83, "r²SCAN-D4": 7.77, "B2GP-PLYP-D3(BJ)": 7.79, "CCSD(T)": 7.92}, {"member": "e⁻ + ZnEt2(NHMe2) → ZnEt(NHMe2)⁺ + C2H5 + 2 e⁻ (X = Et)", "ωB97M-V": 7.62, "PBE0-D3(BJ)": 7.48, "r²SCAN-D4": 7.42, "B2GP-PLYP-D3(BJ)": 7.49}, {"member": "e⁻ + ZnCl2(NHMe2) → ZnCl(NHMe2)⁺ + Cl + 2 e⁻ (X = Cl)", "ωB97M-V": 10.51, "PBE0-D3(BJ)": 10.47, "r²SCAN-D4": 10.56, "B2GP-PLYP-D3(BJ)": 10.42, "CCSD(T)": 10.49}], "agreement": {"margin": 0.05, "all methods": {"on_each_member's_sign": {"agree": 3, "disagree": 0}, "on_each_pair's_order": {"agree": 3, "disagree": 0}}, "PBE0-D3(BJ) against ωB97M-V": {"on_each_member's_sign": {"agree": 3, "disagree": 0}, "on_each_pair's_order": {"agree": 3, "disagree": 0}, "mean_difference": -0.0967, "mean_absolute_difference_as_percent_of_the_mean_size": 1.1, "mean_absolute_difference_in_changes_between_members_as_percent_of_their_mean_size": 3.5}, "r²SCAN-D4 against ωB97M-V": {"on_each_member's_sign": {"agree": 3, "disagree": 0}, "on_each_pair's_order": {"agree": 3, "disagree": 0}, "mean_difference": -0.107, "mean_absolute_difference_as_percent_of_the_mean_size": 1.6, "mean_absolute_difference_in_changes_between_members_as_percent_of_their_mean_size": 8.7}, "B2GP-PLYP-D3(BJ) against ωB97M-V": {"on_each_member's_sign": {"agree": 3, "disagree": 0}, "on_each_pair's_order": {"agree": 3, "disagree": 0}, "mean_difference": -0.123, "mean_absolute_difference_as_percent_of_the_mean_size": 1.4, "mean_absolute_difference_in_changes_between_members_as_percent_of_their_mean_size": 2.1}, "CCSD(T) against ωB97M-V": {"on_each_member's_sign": {"agree": 2, "disagree": 0}, "on_each_pair's_order": {"agree": 1, "disagree": 0}, "mean_difference": -0.02, "mean_absolute_difference_as_percent_of_the_mean_size": 0.2, "mean_absolute_difference_in_changes_between_members_as_percent_of_their_mean_size": 0.0}}}, {"quantity": "the threshold at 0 K of dissociative attachment, with the electron on what remains, in eV"}]}